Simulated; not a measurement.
{"series": "Er on Mg's site in different crystals", "what_changes": "the host, in order of its band gap", "about": "These values are gathered from the members' own records, and the series may have further members that aren't given here. A pair of members is compared in the methods that have both. The methods disagree on it if two put it in opposite orders, each by more than any stated margin, and it's otherwise too close to tell if one is within that margin. Signs are counted likewise. A percentage is null where the mean size is within the margin. Agreement between methods doesn't show that they're right.", "quantities": [{"quantity": "the donor level, at which it stops being positive, in eV below the conduction-band bottom", "methods_and_checks": ["Each member is one guest atom in a supercell at one k-point, corrected for the cell's size, and usually by a larger cell in r²SCAN, which in narrow gaps has four. With VASP its structures were searched for in PBEsol and relaxed in r²SCAN, with rVV10 where that is named. The hybrids HSE06 and DD-RSH-CAM, in our DFT code, start mainly from those and from each other's, and r²SCAN's levels are set against HSE06's band edges, so the three aren't independent. Spin–orbit coupling is left out. Where an element has several sites, members may be on different ones. A value that isn't settled is left out, and the members' own records have further doubts. On 104 measured levels r²SCAN was 14% of the gap off on average, which passed our mark. It missed on 3d metals on a site and in Ge. On 105 measured levels HSE06 was 13% of the gap off on average, which passed our mark. It missed on 3d metals on a site, on interstitials and in Ge. On 98 measured levels DD-RSH-CAM was 16% of the gap off on average, which passed our mark. It missed on 3d metals on a site, on interstitials, in Ge, on single acceptors, on interstitial hydrogen and on 3d metals. The tests of the method as it's run here weren't blind: the calculation, and our rules for which values count, were refined after results on those cases had been seen, though nothing was fitted to them. In earlier blind tests against measurement, all three passed our mark on hydrogen and missed it on single donors, and r²SCAN passed it on 3d metals and missed it on single acceptors. A level in the gap is never negative, so the tally of signs says nothing here."], "members": [{"member": "MgZn7Se8 (F-43m)", "note": "A hydrogen-like model gives it in each method. Its 4f electrons are held in the core.", "r²SCAN": 0.02, "HSE06": 0.02, "DD-RSH-CAM": 0.02}, {"member": "MgZn3Se4 (P-43m)", "note": "A hydrogen-like model gives it in each method. Its 4f electrons are held in the core.", "r²SCAN": 0.03, "HSE06": 0.03, "DD-RSH-CAM": 0.03}, {"member": "Mg3CdTe4 (P-43m)", "note": "It is (+1/−1) in each method. Its 4f electrons are held in the core.", "r²SCAN+rVV10": 0.26, "HSE06": 0.22, "DD-RSH-CAM": 0.43}, {"member": "MgZnSe2 (P-4m2)", "note": "It is (+1/−1) in DD-RSH-CAM. A hydrogen-like model gives it in r²SCAN+rVV10 and HSE06. Its 4f electrons are held in the core.", "r²SCAN+rVV10": 0.04, "HSE06": 0.04, "DD-RSH-CAM": 0.05}, {"member": "MgZnO2 (Pmc2_1)", "note": "A hydrogen-like model gives it in each method. Its 4f electrons are held in the core.", "r²SCAN": 0.08, "HSE06": 0.08, "DD-RSH-CAM": 0.08}, {"member": "MgO (Fm-3m)", "note": "A hydrogen-like model gives it in HSE06. It rests on a trapped carrier's orbital in r²SCAN. Its 4f electrons are held in the core.", "r²SCAN": 0.25, "HSE06": 0.05, "DD-RSH-CAM": 0.07}, {"member": "MgAl2O4 (Fd-3m)", "note": "It is (+1/−1) in DD-RSH-CAM. A hydrogen-like model gives it in HSE06. It rests on a trapped carrier's orbital in r²SCAN. Its 4f electrons are held in the core.", "r²SCAN": 0.3, "HSE06": 0.08, "DD-RSH-CAM": 0.52}, {"member": "MgF2 (P4_2/mnm)", "note": "It isn't settled in r²SCAN. Its 4f electrons are held in the core.", "HSE06": 0.63, "DD-RSH-CAM": 1.95}], "agreement": {"margin": 0.05, "all methods": {"on_each_member's_sign": {"agree": 4, "disagree": 0, "too_close_to_tell": 4}, "on_each_pair's_order": {"agree": 14, "disagree": 1, "too_close_to_tell": 13}}, "DD-RSH-CAM against HSE06": {"on_each_member's_sign": {"agree": 4, "disagree": 0, "too_close_to_tell": 4}, "on_each_pair's_order": {"agree": 14, "disagree": 1, "too_close_to_tell": 13}, "mean_difference": 0.25, "mean_absolute_difference_as_percent_of_the_mean_size": 173.9, "mean_absolute_difference_in_changes_between_members_as_percent_of_their_mean_size": 225.0}, "r²SCAN against HSE06": {"on_each_member's_sign": {"agree": 2, "disagree": 0, "too_close_to_tell": 3}, "on_each_pair's_order": {"agree": 2, "disagree": 0, "too_close_to_tell": 8}, "mean_difference": 0.084, "mean_absolute_difference_as_percent_of_the_mean_size": 161.5, "mean_absolute_difference_in_changes_between_members_as_percent_of_their_mean_size": null}, "r²SCAN+rVV10 against HSE06": {"on_each_member's_sign": {"agree": 1, "disagree": 0, "too_close_to_tell": 1}, "on_each_pair's_order": {"agree": 1, "disagree": 0}, "mean_difference": 0.02, "mean_absolute_difference_as_percent_of_the_mean_size": 15.4, "mean_absolute_difference_in_changes_between_members_as_percent_of_their_mean_size": 22.2}}}, {"quantity": "the acceptor level, at which it turns negative, in eV above the valence-band top", "methods_and_checks": ["Each member is one guest atom in a supercell at one k-point, corrected for the cell's size, and usually by a larger cell in r²SCAN, which in narrow gaps has four. With VASP its structures were searched for in PBEsol and relaxed in r²SCAN, with rVV10 where that is named. The hybrids HSE06 and DD-RSH-CAM, in our DFT code, start mainly from those and from each other's, and r²SCAN's levels are set against HSE06's band edges, so the three aren't independent. Spin–orbit coupling is left out. Where an element has several sites, members may be on different ones. A value that isn't settled is left out, and the members' own records have further doubts. On 104 measured levels r²SCAN was 14% of the gap off on average, which passed our mark. It missed on 3d metals on a site and in Ge. On 105 measured levels HSE06 was 13% of the gap off on average, which passed our mark. It missed on 3d metals on a site, on interstitials and in Ge. On 98 measured levels DD-RSH-CAM was 16% of the gap off on average, which passed our mark. It missed on 3d metals on a site, on interstitials, in Ge, on single acceptors, on interstitial hydrogen and on 3d metals. The tests of the method as it's run here weren't blind: the calculation, and our rules for which values count, were refined after results on those cases had been seen, though nothing was fitted to them. In earlier blind tests against measurement, all three passed our mark on hydrogen and missed it on single donors, and r²SCAN passed it on 3d metals and missed it on single acceptors. A level in the gap is never negative, so the tally of signs says nothing here."], "members": [{"member": "MgZn7Se8 (F-43m)", "note": "None was found in each method. Its 4f electrons are held in the core."}, {"member": "MgZn3Se4 (P-43m)", "note": "None was found in each method. Its 4f electrons are held in the core."}, {"member": "Mg3CdTe4 (P-43m)", "note": "It is (+1/−1) in each method. Its 4f electrons are held in the core.", "r²SCAN+rVV10": 2.5, "HSE06": 2.54, "DD-RSH-CAM": 2.92}, {"member": "MgZnSe2 (P-4m2)", "note": "It is (+1/−1) in DD-RSH-CAM. None was found in r²SCAN+rVV10 and HSE06. Its 4f electrons are held in the core.", "DD-RSH-CAM": 3.7}, {"member": "MgZnO2 (Pmc2_1)", "note": "None is counted, though there may be one, in each method. Its 4f electrons are held in the core."}, {"member": "MgO (Fm-3m)", "note": "None is counted, though there may be one, in each method. Its 4f electrons are held in the core."}, {"member": "MgAl2O4 (Fd-3m)", "note": "It is (+1/−1) in DD-RSH-CAM. None is counted, though there may be one, in r²SCAN and HSE06. Its 4f electrons are held in the core.", "DD-RSH-CAM": 8.72}, {"member": "MgF2 (P4_2/mnm)", "note": "None is counted, though there may be one, in r²SCAN. Its 4f electrons are held in the core.", "HSE06": 9.42, "DD-RSH-CAM": 13.04}], "agreement": {"margin": 0.05, "all methods": {"on_each_member's_sign": {"agree": 2, "disagree": 0}, "on_each_pair's_order": {"agree": 1, "disagree": 0}}, "HSE06 against DD-RSH-CAM": {"on_each_member's_sign": {"agree": 2, "disagree": 0}, "on_each_pair's_order": {"agree": 1, "disagree": 0}, "mean_difference": -2.0, "mean_absolute_difference_as_percent_of_the_mean_size": 25.1, "mean_absolute_difference_in_changes_between_members_as_percent_of_their_mean_size": 32.0}}}, {"quantity": "formation energy from the elements at 0 K, with the Fermi level in mid-gap, in eV", "methods_and_checks": ["The guest comes from its element at 0 K, and any atom that it replaces returns to its own, so no compound limits their chemical potentials. The Fermi level is in the middle of HSE06's gap, and each method has its own lowest charge there. The elements have r²SCAN's structures and magnetic orders in each method, but for weak moments and moves worth under 0.05 eV, and any change that r²SCAN found in a larger supercell is added in each. Unless it's noted otherwise, the r²SCAN and rev-vdW-DF2 values are VASP's, shifted by our DFT code's difference from it on single points in r²SCAN. The HSE06 value comes from the same code and supercells as its levels, with no dispersion forces. The rev-vdW-DF2 value comes from single points in VASP on r²SCAN's structures and spins, at each charge within 0.5 eV of the lowest in r²SCAN. HSE06's and rev-vdW-DF2's formation energies haven't been checked against measurements."], "members": [{"member": "MgZn7Se8 (F-43m)", "note": "The 4f electrons of Er are held in the core, in the metal too, which may move all these values alike by some tenths of an eV. Its 4f electrons are held in the core.", "r²SCAN": -0.72, "HSE06": -0.75, "rev-vdW-DF2": -0.41}, {"member": "MgZn3Se4 (P-43m)", "note": "The 4f electrons of Er are held in the core, in the metal too, which may move all these values alike by some tenths of an eV. Its 4f electrons are held in the core.", "r²SCAN": -0.82, "HSE06": -0.86, "rev-vdW-DF2": -0.53}, {"member": "Mg3CdTe4 (P-43m)", "note": "The 4f electrons of Er are held in the core, in the metal too, which may move all these values alike by some tenths of an eV. Its 4f electrons are held in the core.", "r²SCAN+rVV10": -0.57, "HSE06": -0.61, "rev-vdW-DF2": -0.28}, {"member": "MgZnSe2 (P-4m2)", "note": "The 4f electrons of Er are held in the core, in the metal too, which may move all these values alike by some tenths of an eV. Its 4f electrons are held in the core.", "r²SCAN+rVV10": -0.86, "HSE06": -0.89, "rev-vdW-DF2": -0.56}, {"member": "MgZnO2 (Pmc2_1)", "note": "The shift of VASP's values is 0.23 eV upwards. The 4f electrons of Er are held in the core, in the metal too, which may move all these values alike by some tenths of an eV. Its 4f electrons are held in the core.", "r²SCAN": -2.29, "HSE06": -2.24, "rev-vdW-DF2": -1.97}, {"member": "MgO (Fm-3m)", "note": "The shift of VASP's values is 0.38 eV upwards. The 4f electrons of Er are held in the core, in the metal too, which may move all these values alike by some tenths of an eV. Its 4f electrons are held in the core.", "r²SCAN": -0.44, "HSE06": -0.4, "rev-vdW-DF2": -0.19}, {"member": "MgAl2O4 (Fd-3m)", "note": "The shift of VASP's values is 0.32 eV upwards. The 4f electrons of Er are held in the core, in the metal too, which may move all these values alike by some tenths of an eV. Its 4f electrons are held in the core.", "r²SCAN": -0.52, "HSE06": -0.45, "rev-vdW-DF2": -0.17}, {"member": "MgF2 (P4_2/mnm)", "note": "The shift of VASP's values is 0.38 eV upwards. The 4f electrons of Er are held in the core, in the metal too, which may move all these values alike by some tenths of an eV. Its 4f electrons are held in the core.", "r²SCAN": -1.66, "HSE06": -1.65, "rev-vdW-DF2": -1.3}], "agreement": {"margin": 0.1, "all methods": {"on_each_member's_sign": {"agree": 8, "disagree": 0}, "on_each_pair's_order": {"agree": 24, "disagree": 0, "too_close_to_tell": 4}}, "rev-vdW-DF2 against HSE06": {"on_each_member's_sign": {"agree": 8, "disagree": 0}, "on_each_pair's_order": {"agree": 25, "disagree": 0, "too_close_to_tell": 3}, "mean_difference": 0.305, "mean_absolute_difference_as_percent_of_the_mean_size": 31.1, "mean_absolute_difference_in_changes_between_members_as_percent_of_their_mean_size": 7.5}, "r²SCAN against HSE06": {"on_each_member's_sign": {"agree": 6, "disagree": 0}, "on_each_pair's_order": {"agree": 13, "disagree": 0, "too_close_to_tell": 2}, "mean_difference": -0.0167, "mean_absolute_difference_as_percent_of_the_mean_size": 3.8, "mean_absolute_difference_in_changes_between_members_as_percent_of_their_mean_size": 6.4}, "r²SCAN+rVV10 against HSE06": {"on_each_member's_sign": {"agree": 2, "disagree": 0}, "on_each_pair's_order": {"agree": 1, "disagree": 0}, "mean_difference": 0.035, "mean_absolute_difference_as_percent_of_the_mean_size": 4.7, "mean_absolute_difference_in_changes_between_members_as_percent_of_their_mean_size": 3.6}}}]}